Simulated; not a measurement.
{"formula": "V4GaC2P", "space_group": "P-6m2", "property": "electric field gradients and quadrupole couplings", "method": {"name": "r²SCAN", "program": "dft", "known_error": "In our tests on 74 crystals, 83 quadrupole couplings of various elements lay typically 10% from the measured ones, and within 25% four times in five, though small ones can be far off."}, "notes": ["The gradients are for atoms at rest. Vzz is the tensor's principal value of largest size. A coupling is the size of eQVzz/h, for the isotope's tabulated quadrupole moment Q (Stone, IAEA, INDC(NDS)-0833, 2021). A site's number counts its element's sites in the structure's order."], "caution": "Some of these results are doubtful; see the notes after them.", "structure": {"cell": {"a": 2.993, "c": 11.777}, "sites": [["V", "2g", 0, 0, 0.3601], ["V", "2h", "1/3", "2/3", 0.1758], ["Ga", "1a", 0, 0, 0], ["C", "2i", "2/3", "1/3", 0.2633], ["P", "1d", "1/3", "2/3", 0.5]], "relaxed_in": "r²SCAN", "starting_structure": "a calculated one from the Open Quantum Materials Database"}, "values": {"sites": {"V1": {"Vzz_1e21_V_per_m2": -0.51, "asymmetry": 0.0, "isotope": "51V", "quadrupole_coupling_size_MHz": 0.64, "highest_NQR_line_MHz": 0.137}, "V2": {"Vzz_1e21_V_per_m2": 1.15, "asymmetry": 0.0, "isotope": "51V", "quadrupole_coupling_size_MHz": 1.44, "highest_NQR_line_MHz": 0.309}, "Ga": {"Vzz_1e21_V_per_m2": -12.8, "asymmetry": 0.0, "Vzz_axis": "along c", "isotope": "69Ga", "quadrupole_coupling_size_MHz": 52.8, "highest_NQR_line_MHz": 26.4}, "C": {"Vzz_1e21_V_per_m2": 0.2, "asymmetry": 0.0}, "P": {"Vzz_1e21_V_per_m2": -3.85, "asymmetry": 0.0}}}, "ground_state": {"method": "r²SCAN", "program": "dft", "energy_above_hull_meV_per_atom": 0, "magnetic_order": "none"}, "notes_on_the_results": {"notes": ["By Löwdin's projections, Ga's p orbital along the axis of Vzz holds 1.01 electrons, and the two across it 0.67 each on average. These counts move charge from anions to cations, so they compare only between sites with like neighbours, and to about 0.03 electron. In our tests such counts followed large changes of a gradient, but not always those of about 10%.", "At V1, V2, C and P, a coarser mesh of k-points may change the gradient by up to a quarter, or by 0.04 × 10²¹ V/m² where it is small."]}, "run_times": {"this_property": ["r²SCAN single point with electric field gradients (8 atoms, 5,103 k-points): 14 s on 16 vCPUs (AMD EPYC).", "r²SCAN single point with electric field gradients (8 atoms, 2,646 k-points): 33 s on 4 vCPUs (AMD EPYC).", "r²SCAN single point (8 atoms, 1,445 k-points): 19 s on 4 vCPUs (AMD EPYC).", "Together these used 7.2 vCPU-minutes."]}}